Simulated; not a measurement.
{"formula": "Sr3Fe2O6", "space_group": "I4/mmm", "property": "magnetic ordering temperature, exchange couplings and magnons", "method": {"name": "r²SCAN linear response, with a classical Monte Carlo", "program": "The DFT code and UppASD 6.0.2"}, "notes": ["The spins are turned slightly, with all the electrons free to relax, and the energy is mapped on E = −Σ J e·e over pairs of unit vectors, so a positive J favours parallel spins.", "The magnons are from linear spin-wave theory without anisotropy.", "The response leaves out the U with which the crystal was relaxed.", "The Curie–Weiss temperature is much rougher than an ordering temperature, and can have the wrong sign where couplings compete.", "A coupling's neighbours are the number of such pairs that an atom of its first site has, on average.", "With the same couplings, quantum spins S would have mean-field and Curie–Weiss temperatures (S + 1)/S times as large as these classical ones.", "An element's sites are numbered as they come in the structure.", "The remaining notes are on the crystal's structure and ground state.", "In our tests on oxides, the gap in r²SCAN with a U missed measured ones by 0.5 eV on average, and was about as often too wide as too narrow.", "r²SCAN+U can choose the wrong magnetic order, or give one to a crystal that really has none."], "caution": "Some of these results are doubtful; see the notes after them.", "structure": {"cell": {"a": 3.899, "c": 20.02}, "sites": [["Sr", "2a", 0, 0, 0], ["Sr", "4e", 0, 0, 0.1805], ["Fe", "4e", 0, 0, 0.3977], ["O", "4e", 0, 0, 0.3033], ["O", "8g", 0, 0.5, 0.0843]], "relaxed_in": "r²SCAN+U (U = 2.5 eV on Fe)", "starting_structure": "a calculated one from the Materials Project"}, "values": {"neel_temperature_K": 417, "mean_field_temperature_K": 810, "curie_weiss_temperature_K": -773, "model_keeps_the_order": true, "magnon_bandwidth_meV": 90, "fastest_magnon_speed_km_per_s": 38, "slowest_magnon_speed_km_per_s": 0.41, "mean_spins_with_what_they_induce_μB": {"Fe": 4.72}, "chief_couplings": [{"pair": "Fe–Fe", "distance_Å": 3.9, "neighbours": 4, "spins": "opposed", "J_meV": -49.4}, {"pair": "Fe–Fe", "distance_Å": 4.1, "neighbours": 1, "spins": "opposed", "J_meV": -5.8}, {"pair": "Fe–Fe", "distance_Å": 5.51, "neighbours": 4, "spins": "parallel", "J_meV": 1.2}, {"pair": "Fe–Fe", "distance_Å": 6.53, "neighbours": 4, "spins": "half opposed", "J_meV": -0.25}]}, "measured": ["The measured magnetic order is antiferromagnetic, by neutron diffraction, on a single crystal (Peets et al., arXiv:1302.1815, 2013).", "A real order can be non-collinear, or repeat over a longer distance than any of the few arrangements that are calculated."], "ground_state": {"method": "r²SCAN+U", "program": "dft", "energy_above_hull_meV_per_atom": 0, "magnetic_order": "antiferromagnetic"}, "notes_on_the_results": {"notes": ["In this calculation it is an insulator. The moment on O1 (0.24 μB) counts as induced, and not as a spin. Induced moments are by Hirshfeld's partitioning.", "All of one atom's couplings add up to: Fe +209 meV. In such a sum each counts as positive where it favours this order. The model fades them out between 7 and 14 Å, and each sum is of the faded ones, though the chief couplings are given whole. In the model, parallel spins lie 205 meV per spin above this order, with the structure held.", "In the model this order is stable against every small turn, so no spiral, canting or other order lies lower.", "In one direction its order has next to no stiffness, since its layers or chains are hardly coupled or since couplings cancel, and a lone layer or chain of such spins never quite orders. So the Monte Carlo's figure is only an estimate: the temperature at which the order spreads across the finite sample that was simulated, or across one of its layers. Whether and where the real crystal orders would depend on its anisotropy and on quantum fluctuations, which are left out.", "The response is on a k-mesh of 100 points, with a smearing of 0.05 eV.", "For Cr, Mn, Fe and Ni, r²SCAN's couplings are usually too strong (judging by Alaei et al., arXiv:2504.15764). Classical spins order too low, which partly hides that in the temperature.", "The remaining notes are on the crystal's structure and ground state.", "Learned potentials relaxed some other structures of this formula and put them higher, and DFT didn't calculate them, so one may still be lower."]}, "run_times": {"this_property": ["r²SCAN single point (22 atoms, 75 k-points, spin-polarised, light settings): 7 s on 16 vCPUs (AMD EPYC).", "r²SCAN single point with exchange couplings (22 atoms, 100 k-points, spin-polarised): 1.8 min on 16 vCPUs (Intel Xeon).", "UppASD, classical Heisenberg Monte Carlo temperature scan with the model's ground state and spin waves (4 spins and 274 couplings per cell, supercells of some thousands of spins): 4.3 min on 2 vCPUs (AMD EPYC).", "Together these used 39 vCPU-minutes."]}}